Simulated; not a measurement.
{"formula": "Rb2HfSi3O9", "space_group": "P6_3/m", "property": "spin–orbit splittings at the band edges", "method": {"name": "r²SCAN with spin–orbit coupling", "program": "dft", "known_error": "In our tests on 11 semiconductors with no atom heavier than tellurium, r²SCAN's split-off energies were typically 5% under the measured ones (in Carrier and Wei, arXiv:cond-mat/0403409), while its gaps are usually too narrow, and its spin splittings have had only one test against measurement (Sakano et al., arXiv:1205.3005)."}, "notes": ["The bands, and so the gap, were made self-consistent with spin–orbit coupling, with no atom moved.", "The crystal has an inversion, which with time reversal keeps every level twofold, so no band's spins are split.", "The remaining notes are on the crystal's structure and ground state.", "The gap in r²SCAN is typically 20 to 30% too narrow, by our tests."], "values": {"r²SCAN_gap_without_the_coupling_eV": 5.61, "r²SCAN_gap_with_the_coupling_eV": 5.61, "valence_top_at": "M", "conduction_bottom_at": "Γ", "valence_spin_splitting_meV": 0, "valence_spin_splitting_coefficient_α_eV_Å": 0, "conduction_spin_splitting_meV": 0, "conduction_spin_splitting_coefficient_α_eV_Å": 0}, "structure": {"cell": {"a": 7.051, "c": 10.219}, "sites": [["Rb", "4f", "1/3", "2/3", 0.059], ["Hf", "2b", 0, 0, 0], ["Si", "6h", 0.3864, 0.1363, 0.25], ["O", "6h", 0.4952, 0.4046, 0.25], ["O", "12i", 0.0345, 0.7785, 0.6166]], "relaxed_in": "r²SCAN", "starting_structure": "a calculated one from the Open Quantum Materials Database"}, "ground_state": {"method": "r²SCAN", "program": "dft", "energy_above_hull_meV_per_atom": 0, "magnetic_order": "none"}, "notes_on_the_results": {"notes": ["Without the coupling, neither edge is a threefold level that lies clear of the other bands, so no split-off energy is given."]}, "run_times": {"this_property": ["r²SCAN+SOC single point with band energies (30 atoms, 48 k-points, with a search for the band edges over many further k-points): 33 s on 16 vCPUs (Intel Xeon)."]}}